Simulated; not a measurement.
{"formula": "Ca8Ag2Si", "space_group": "Cm", "property": "orbital make-up of the electronic states", "method": {"name": "r²SCAN, with Löwdin's projections of the states", "program": "our DFT code", "known_error": "In our tests on 61 crystals, our DFT code and VASP agreed within 0.05 eV on a centre and 1 point on a share nine times in ten, but another choice of orbitals often changes a share by 10 to 60% of itself, and typically moves a centre by 0.1 eV, or by 0.3 for an early metal's d and 0.7 for a metal's p."}, "notes": ["Our DFT code projects the states on free atoms' orbitals, made orthogonal by Löwdin's method, and our own script averages over energy, so counts and shares are approximate."], "caution": "The crystal's structure or ground state is in some doubt; see the notes after the results.", "structure": {"cell": {"a": 8.853, "b": 13.621, "c": 6.659, "beta": 112.43}, "sites": [["Ca", "2a", 0, 0, 0], ["Ca", "2a", 0.3043, 0, 0.6296], ["Ca", "4b", 0.1347, 0.3028, 0.788], ["Ca", "4b", 0.3637, 0.3738, 0.3961], ["Ca", "4b", 0.4339, 0.1318, 0.1737], ["Ag", "4b", 0.1751, 0.1876, 0.3532], ["Si", "2a", 0.6465, 0, 0.0173]], "relaxed_in": "r²SCAN", "starting_structure": "a calculated one from the Alexandria database"}, "values": {"filled_shells": null, "shares_at_the_fermi_level_percent": null}, "ground_state": {"method": "r²SCAN", "program": "our DFT code", "energy_above_hull_meV_per_atom": 100, "magnetic_order": "ferromagnetic"}, "notes_on_the_results": {"notes": ["A run for this analysis departs from the ground state's: a moment differs by 0.41 μB. So one of the two isn't converged, or they are in different states. For that reason its figures, which follow, don't count as the crystal's values. Filled states per atom, of the shells that this analysis covers, with their centre, and in brackets their mean energies around the 10% and the 90% mark: Ag 4d, 9.9 electrons at −5.08 eV (−5.24 to −4.93); Si 3p, 4.5 electrons at −1.77 eV (−2.58 to −0.59). Energies are from the Fermi level, and states are counted down to −12 eV, or −17 for Si 3p. A shell may have gaps between its marks, and a little weight in a distant band can pull either one far out.", "A run for this analysis departs from the ground state's: a moment differs by 0.41 μB. So one of the two isn't converged, or they are in different states. For that reason its figures, which follow, don't count as the crystal's values. States at the Fermi level, per eV and per atom of each element: Ca 3d 0.509, Ag 4d 0.022 and Si 3p 0.361. So the states there are 59% Ca 3d, 1% Ag 4d, 5% Si 3p and 36% in other orbitals. The d shell of Ca is wide enough to take in part of its neighbours' states, so its share can be too high. All the states, of both spins, per eV and atom: 0.632 at the Fermi level. Below it they average 0.614 over 0.3 eV and 0.548 over 1.5 eV, and above it 0.878 and 1.018. Within 1.5 eV of the Fermi level, and averaged over about 0.1 eV, that density is highest (1.20) at +1.40 eV. It is lowest (0.35) at −1.40 eV.", "The remaining notes are on the crystal's structure and ground state.", "DFT often gives a metal weak moments that the real one lacks, so this one's may not be real."]}, "run_times": {"this_property": ["Our DFT code, r²SCAN single point with density of states, 4 runs (11 atoms, 1,100-point k-mesh for the density of states, spin-polarised): from 10 min (150 k-points) to 20 min (576 k-points) on 16 vCPUs (Intel Xeon), summing to 62 min.", "Of these, the runs added for the analysis of the shells (methods run: r²SCAN) used 8.2 vCPU-hours.", "Of these, the runs added for the analysis of the Fermi level (methods run: r²SCAN) used 8.3 vCPU-hours.", "A calculation may also rest on runs that weren't added for it."]}}